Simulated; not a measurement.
{"formula": "C2H5AgN2O5", "space_group": "P2_1", "property": "refractive index and optical absorption", "method": {"name": "r²SCAN+rVV10 by independent particles, moved to HSE06's gap, without excitons, local fields, phonons or spin–orbit coupling", "program": "dft", "known_error": "In our tests on 54 crystals with direct gaps over 1.2 eV, it missed the refractive index measured below the gap by 3% on average, while Abbe numbers were about a quarter too high, and absorption near the edge was often only half the measured."}, "notes": ["Local fields would lower the index and the absorption most for light polarised perpendicular to its chains.", "Coordinates of k are in the reciprocal axes of the conventional cell.", "The remaining notes are on the crystal's structure and ground state.", "r²SCAN+rVV10 puts Cu's and Ag's filled d levels too high, so such a compound's gap is typically 0.8 to 1.5 eV too narrow, and can close."], "values": {"refractive_index_at_long_wavelengths": 1.73, "electronic_permittivity": 2.99, "refractive_index_at_589_nm": 1.76, "refractive_index_at_589_nm_by_polarisation": {"along b": 1.7, "nearly perpendicular to the ab plane": 1.72, "at 9° from a": 1.85}, "birefringence_at_long_wavelengths": 0.142, "birefringence_at_589_nm": 0.151, "abbe_number": 37, "onset_of_direct_absorption_at_1_per_μm_eV": 4.53, "onset_above_band_gap_eV": 0.39, "onset_of_direct_absorption_at_10_per_μm_eV": 5.4, "direct_absorption_at_589_nm_per_μm": 0, "efficiency_of_an_ideal_solar_cell_0.5_μm_thick_by_direct_absorption_percent": 0.0}, "structure": {"cell": {"a": 5.505, "b": 19.088, "c": 5.25, "beta": 99.97}, "sites": [["Ag", "2a", 0.1494, 0, 0.0994], ["Ag", "2a", 0.1959, 0.5343, 0.607], ["C", "2a", 0.3162, 0.09, 0.6126], ["C", "2a", 0.363, 0.4442, 0.1197], ["C", "2a", 0.4453, 0.9025, 0.7026], ["C", "2a", 0.4908, 0.6311, 0.2088], ["O", "2a", 0.0026, 0.8799, 0.3298], ["O", "2a", 0.0485, 0.6568, 0.8283], ["O", "2a", 0.109, 0.0815, 0.6768], ["O", "2a", 0.1557, 0.4529, 0.1838], ["O", "2a", 0.1627, 0.2285, 0.4452], ["O", "2a", 0.1768, 0.8066, 0.1023], ["O", "2a", 0.2235, 0.3114, 0.9428], ["O", "2a", 0.2384, 0.7296, 0.6143], ["O", "2a", 0.3852, 0.0642, 0.4148], ["O", "2a", 0.4327, 0.4706, 0.9233], ["N", "2a", -0.0138, 0.832, 0.1627], ["N", "2a", 0.0406, 0.7056, 0.6655], ["N", "2a", 0.4019, 0.1747, 0.9755], ["N", "2a", 0.4448, 0.3564, 0.473], ["H", "2a", 0.2649, 0.1496, 0.0525], ["H", "2a", 0.3094, 0.3809, 0.5549], ["H", "2a", 0.3187, 0.2191, 0.8891], ["H", "2a", 0.3209, 0.9392, 0.5852], ["H", "2a", 0.3579, 0.3144, 0.3743], ["H", "2a", 0.336, 0.8708, 0.8129], ["H", "2a", 0.3616, 0.5942, 0.0993], ["H", "2a", 0.3866, 0.6645, 0.3193], ["H", "2a", 0.4208, 0.8377, 0.3795], ["H", "2a", 0.4632, 0.6913, 0.8728]], "relaxed_in": "r²SCAN+rVV10", "starting_structure": "a measured one from the Crystallography Open Database"}, "ground_state": {"method": "r²SCAN+rVV10", "program": "dft", "energy_above_hull_meV_per_atom": 376, "magnetic_order": "none"}, "notes_on_the_results": {"notes": ["Every transition is moved up by 1.32 eV, which makes the least direct gap 4.53 eV, as in HSE06. The band gap in HSE06 is 4.13 eV, and without phonons nothing is absorbed between the two.", "The transition across r²SCAN+rVV10's least direct gap, at a point near k = (0.48, 0, −0.44), is weak: its Kane energy 2|p|²/m is 0.13 eV, as a mean over polarisations. Several states lie at each end, and the Kane energy is summed over those at one end. The first transition at that point whose mean Kane energy is 1 eV or more lies 2.37 eV higher.", "Some polarisation reaches 1 per μm at 4.53 eV, and at 4.83 eV all of them do, a spread of 0.30 eV. The first polarisation lies at 18° from a and the last at 48° from a, 65° apart.", "Up to 12 eV, the mean ε₂, smoothed by 0.1 eV, has peaks of 0.35 at 4.7 eV, 1.0 at 5.5 eV, 4.6 at 6.9 eV and 2.1 at 10.5 eV.", "The onsets share the error of HSE06's gap. In our tests on crystals other than halides to which it gave 4 to 6 eV, HSE06 missed 14 measured band gaps by 0.4 eV on average, nearly always too narrow, and 28 edges of absorption by as much, either way."]}, "run_times": {"this_property": ["HSE06 single point with band energies (60 atoms, 20 k-points, bands at 7 k-points): 57 s on 32 vCPUs (AMD EPYC).", "r²SCAN+rVV10 single point with independent-particle optics (60 atoms, 30 k-points, 281 bands, k·p interpolation between the k-points): 72 s on 16 vCPUs (AMD EPYC).", "r²SCAN+rVV10 single point with independent-particle optics (60 atoms, 30 k-points, 1 k-point for the optics, 82 empty bands): 60 s on 16 vCPUs (AMD EPYC).", "Together these used 66 vCPU-minutes."]}}